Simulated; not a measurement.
{"formula": "FePt4", "space_group": "I4/m", "property": "optical response and colour of a metal", "method": {"name": "r²SCAN", "program": "dft", "known_error": "In our tests on 21 metals, its reflectance near 633 nm missed the measured one by 4 percentage points in the median, but by 19 to 28 in copper, TiN and AuAl₂, and in an earlier test by 38 in VN."}, "notes": ["The spectrum is that of independent particles, without local fields or spin–orbit coupling. The free electrons' damping isn't calculated, but taken as 0.1 eV. The transitions between bands are smeared by 0.1 eV, and their lifetimes, which would smooth peaks and dips, are left out.", "A reflectance is a flat surface's at normal incidence, and the colour is that of its mirror reflection in daylight. They and ε are means over polarisations. The film is free-standing and has that mean ε, and the sunlight is AM1.5G. The sphere is far smaller than the wavelength, and a value for a range is a mean over photon energy.", "These are the figures of the magnetic order that is given, and can change much with that order. The plasma energy and colour can be far off if the moments are false.", "The lowest plasmon is taken as the first energy at which ε₁ rises through zero with an ε₂ under 2, or under 5 if that zero is sharp.", "The remaining notes are on the crystal's structure and ground state.", "r²SCAN puts the magnetic metals Cr, Fe and Co too low in energy beside many of their compounds, so one that has been made can seem unstable, most of all where that element is among its competing phases.", "r²SCAN can give a metal moments that are too large, or that the real one lacks, and can choose the wrong order."], "values": {"unscreened_plasma_energy_of_free_electrons_eV": 4.58, "least_unscreened_plasma_energy_over_polarisations_eV": 4.49, "polarisation_of_plasmon_and_onset": "none, as they are those of the mean ε", "lowest_plasmon_eV": null, "interband_onset_eV": null, "reflectance_percent": {"450 nm": 67, "550 nm": 69, "633 nm": 70, "650 nm": 71}, "permittivity_at_633_nm": {"ε1": -15, "ε2": 34}, "interband_ε2": {"0.5 eV": 89, "0.75 eV": 59, "1 eV": 55, "1.25 eV": 62, "1.5 eV": 52, "2 eV": 33, "3 eV": 15, "5 eV": 5.6}, "plasmonic_quality_−ε1/ε2_at_633_nm": 0.44, "colour_CIELAB": {"L*": 86, "a*": 1, "b*": 2, "C*": 2}, "sunlight_absorbed_by_an_opaque_piece_percent": 30, "daylight_through_a_10_nm_film_percent": 14, "width_of_hyperbolic_range_eV": 0.0, "absorption_of_a_small_sphere_in_water_um2_per_um3": {"400 to 700 nm": 10, "700 to 1350 nm": 2.6}, "mean_interband_ε2_from_800_to_2500_nm": 61}, "structure": {"cell": {"a": 6.153, "c": 3.921}, "sites": [["Fe", "2a", 0, 0, 0], ["Pt", "8h", 0.2019, 0.3957, 0]], "relaxed_in": "r²SCAN", "starting_structure": "a calculated one from the Alexandria database"}, "ground_state": {"method": "r²SCAN", "program": "dft", "energy_above_hull_meV_per_atom": 65, "magnetic_order": "ferromagnetic"}, "notes_on_the_results": {"notes": ["The free electrons' plasma energy is 4.58 eV (4.6 across c and 4.5 along c). The mean ε₁ first rises through zero at 0.91 eV, but with an ε₂ of 56 that is too damped to count as a plasmon. The mean ε has no plasmon up to 24 eV.", "The mean ε₂ of the transitions between bands is already over 1 at 0.3 eV, the lowest energy that is looked at, so no onset is given.", "The absorption of a small sphere of it in water has no strong, clear peak between 0.5 and 5 eV, but rises to 94 μm² per μm³ by 5 eV. The sphere's plasmon needs ε₁ near −3.5 and a small ε₂.", "From 0.87 eV to 0.93 eV, ε₁ is negative for one polarisation and positive for another, and that is the widest of several such stretches. But to count as hyperbolic it has to be larger in size than ε₂ in both, and no such range is 0.05 eV wide. Within that stretch it comes nearest at 0.90 eV, where ε is −2.3 + 58i across c and 3.0 + 54i along c."]}, "run_times": {"this_property": ["r²SCAN single point with independent-particle optics (5 atoms, 1,215 k-points, 49 empty bands, spin-polarised): 18 min on 4 vCPUs (AMD EPYC)."]}}